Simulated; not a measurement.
{"formula": "Mn4Nb2O9", "space_group": "Cc", "property": "relaxed structure and formation energy", "method": {"name": "r²SCAN+U (U = 1.7 eV on Mn)", "program": "dft", "known_error": "On oxides and halides with a U in our tests, it missed measured formation enthalpies by 0.03 eV per atom and volumes by 1% on average. Its competing phases and elements may have used any of our builds. Put on one zero, their energies agreed within 0.13 meV per atom in nine of ten, but about one magnetic run in fifty ended in another state."}, "notes": ["A learned potential took the relaxation's first steps, and DFT finished it. No distortion of lower symmetry was looked for, except any that an order of spins or orbitals brings, so the crystal may be unstable against one.", "The hull is built from a list of measured and predicted phases of these elements, in the same method. Most of those were relaxed by a learned potential and then loosely by DFT, which in a few left the potential's cell as it was.", "The energies of the metals with a U, and of O₂, F₂ and Cl₂, each have a shift that is fitted to measured formation enthalpies.", "A label such as Mn1 counts that element's sites, in the structure's order.", "The formation energy is relative to Mn's fitted energy, bcc Nb and O₂'s fitted energy.", "In our tests on oxides of divalent Mn or Ni, the gap in r²SCAN with a U was mostly too narrow, by up to 1.8 eV.", "r²SCAN+U can choose the wrong magnetic order, or give one to a crystal that really has none."], "values": {"formation_energy_eV_per_atom": -2.514, "energy_above_hull_meV_per_atom": 19, "band_gap_eV": 2.5, "gap_is_direct": false, "least_direct_gap_eV": 2.52, "density_g_per_cm3": 5.21, "volume_Å3_per_atom": 11.67, "magnetic_order": "antiferromagnetic", "kind_of_order_is_decided_in_this_method": true, "net_moment_μB_per_formula_unit": 0.0, "dimensions_of_bonding": 3, "is_polar": true, "nearest_neighbours_Å": {"Nb–O": 1.86, "Mn–O": 2.07}, "neighbours": {"Mn1 and Mn2": "6 O at 2.07 to 2.42 Å [MnO₆ octahedron, uneven bonds, angles 72 to 116°]", "Mn3 and Mn4": "6 O at 2.08 to 2.33 Å [MnO₆ octahedron, uneven bonds, angles 72 to 109°]", "Nb1": "6 O (5 at 1.86 to 2.01 and 1 at 2.32 Å) [NbO₆ octahedron, uneven bonds, angles 77 to 101°]", "Nb2": "6 O at 1.88 to 2.26 Å [NbO₆ octahedron, uneven bonds, angles 78 to 103°]", "O1, O2, O3, O5, O6 and O7": "1 Nb at 1.86 to 2.01 Å and 3 Mn at 2.07 to 2.42 Å", "O4 and O8": "2 Nb (1 at 1.96 to 1.98 and 1 at 2.26 to 2.32 Å) and 2 Mn at 2.11 to 2.33 Å", "O9": "2 Nb at 1.99 and 2.19 Å and 2 Mn at 2.12 and 2.40 Å"}, "shortest_distances_of_other_pairs_Å": {"Mn–Nb": 3.02, "Mn–Mn": 3.12, "Nb–Nb": 3.92}, "lowest_mixture_of_other_formulas": [{"formula": "MnNb2O6", "space_group": "Pbcn", "share_of_atoms": 0.6, "formation_energy_eV_per_atom": -2.861, "structure_is_from": "the Materials Project"}, {"formula": "MnO", "space_group": "Fm-3m", "share_of_atoms": 0.4, "formation_energy_eV_per_atom": -1.97, "structure_is_from": "the Materials Project"}], "energy_above_that_mixture_meV_per_atom": -9}, "measured": ["Measured on Mn4Nb2O9 (P-3c1): density 5.19 g/cm³ (298 K, X-ray density).", "Measured on Mn4Nb2O9 (P-3c1): volume 10.96 Å³/atom (diffraction).", "Measured on Mn4Nb2O9 (P-3c1): volume 11.74 Å³/atom (diffraction)."], "structure": {"cell": {"a": 9.953, "b": 5.321, "c": 13.235, "beta": 92.83}, "sites": [["Mn", "4a", 0, 0.0002, 0], ["Mn", "4a", 0.1691, 0.4868, 0.3365], ["Mn", "4a", 0.201, 0.5073, 0.5764], ["Mn", "4a", 0.3275, 0.0174, 0.67], ["Nb", "4a", 0.0407, 0.0185, 0.7337], ["Nb", "4a", 0.3788, 0.0084, 0.9125], ["O", "4a", 0.0568, 0.3703, 0.4692], ["O", "4a", 0.1252, 0.1445, 0.1174], ["O", "4a", 0.1711, 0.2958, 0.7067], ["O", "4a", 0.2386, 0.1169, 0.3162], ["O", "4a", 0.2967, 0.3154, 0.9425], ["O", "4a", 0.3447, 0.1897, 0.5266], ["O", "4a", 0.3983, 0.3564, 0.1518], ["O", "4a", 0.4667, 0.1923, 0.7771], ["O", "4a", 0.5022, 0.3026, 0.3607]], "relaxed_in": "r²SCAN+U (U = 1.7 eV on Mn)", "before_relaxation": {"source": "a calculated one from the Materials Project", "space_group": "Cc", "cell": {"a": 10.109, "b": 5.4, "c": 13.421, "beta": 92.73}, "sites": [["Mn", "4a", 0, 0.0004, 0], ["Mn", "4a", 0.1641, 0.4949, 0.3357], ["Mn", "4a", 0.2027, 0.4991, 0.5751], ["Mn", "4a", 0.326, 0.007, 0.6695], ["Nb", "4a", 0.0394, 0.0094, 0.7337], ["Nb", "4a", 0.3753, 0.006, 0.9118], ["O", "4a", 0.0527, 0.3745, 0.4702], ["O", "4a", 0.1231, 0.1566, 0.1176], ["O", "4a", 0.1683, 0.2862, 0.7052], ["O", "4a", 0.2349, 0.1248, 0.3164], ["O", "4a", 0.2934, 0.3131, 0.9415], ["O", "4a", 0.3393, 0.1899, 0.5267], ["O", "4a", 0.3964, 0.3665, 0.1512], ["O", "4a", 0.4636, 0.1827, 0.7774], ["O", "4a", 0.5, 0.3086, 0.3605]]}}, "notes_on_the_results": {"notes": ["Through its 6 O, each Mn shares faces with 0 to 1 Mn and 0 to 1 Nb, edges with 0 to 3 Mn and 0 to 3 Nb, and corners with 3 to 8 Mn (Mn–O–Mn 110 to 126°) and 1 to 6 Nb. Through its 6 O, each Nb shares a face with 1 Mn, edges with 3 Mn, and corners with 6 Mn and 3 Nb (Nb–O–Nb 140 to 141°).", "The crystal lies 19 meV per atom above another structure of this formula, a measured one (COD 2002395) in space group P-3c1. That structure has a formation energy of −2.533 eV per atom and 11.8 Å³ per atom, and is listed with 30 atoms in its primitive cell. On its own mesh of k-points, that structure's gap is 2.6 eV in r²SCAN+U (a full calculation may find another magnetic order, and a gap that differs by about 1 eV).", "Occupations of the d shells' natural orbitals, out of 1 for each spin, with U = 1.7 eV on Mn: Mn1, majority 1.00, 0.99 × 4 and minority 0.09, 0.08, 0.04 × 2, 0.03; Mn2, majority 1.00, 0.99 × 3, 0.98 and minority 0.09, 0.08, 0.04, 0.03 × 2; Mn3, majority 1.00 × 2, 0.99, 0.98 × 2 and minority 0.09 × 2, 0.03 × 3; Mn4, majority 1.00 × 2, 0.99, 0.98 × 2 and minority 0.09 × 2, 0.04, 0.03 × 2.", "The band gap is indirect, from the zone-boundary point k = (0.5, 0.5, 0) to the zone-boundary point k = (0, 0, 0.5). The least direct gap lies at the zone-boundary point k = (0, 0, 0.5). Here k is in the reciprocal axes of the conventional cell."]}, "run_times": {"relaxation_and_ground_state": ["The learned potential PET-OMat, first guess at the structure, which DFT may not use (30 atoms): 10 s on 4 vCPUs (AMD EPYC).", "r²SCAN+U single point, 62 runs (spin-polarised): from 8 s (30 atoms, 16 k-points, light settings) to 75 s (30 atoms, 120 k-points) on 16 vCPUs (AMD EPYC), summing to 14 min.", "r²SCAN+U single point, 9 runs (30 atoms, 16 k-points, spin-polarised, light settings): 23 to 26 s each on 4 vCPUs (AMD EPYC), summing to 3.6 min.", "r²SCAN+U relaxation, 3 runs (30 atoms, 30 k-points, spin-polarised): from 28 s (5 steps) to 49 s (6 steps) on 16 vCPUs (AMD EPYC), summing to 1.9 min.", "r²SCAN+U single point with band energies, 2 runs (30 atoms, 120 k-points, spin-polarised): 1.9 min (bands at 67 k-points) and 2.1 min (bands at 132 k-points) on 16 vCPUs (AMD EPYC).", "Together these used 5.7 vCPU-hours."]}}